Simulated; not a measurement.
{"formula": "Ag2FeGeSe4", "space_group": "Pmn2_1", "property": "orbital make-up of the electronic states", "method": {"name": "r²SCAN, with Löwdin's projections of the states", "program": "our DFT code", "known_error": "In our tests on 61 crystals, our DFT code and VASP agreed within 0.05 eV on a centre and 1 point on a share nine times in ten, but another choice of orbitals often changes a share by 10 to 60% of itself, and typically moves a centre by 0.1 eV, or by 0.3 for an early metal's d and 0.7 for a metal's p."}, "notes": ["Our DFT code projects the states on free atoms' orbitals, made orthogonal by Löwdin's method, and our own script averages over energy, so counts and shares are approximate.", "A shell's centre is the mean energy of the middle 80% of its filled states, over all its element's atoms, and its marks are the means around their 10% and 90% points. Its count includes its share of the bonds, so a formally empty shell has one too.", "Energies are from the valence-band top, and states are counted down to −12 eV, or −17 for Ge 4s, Ge 4p and Se 4p. A shell may have gaps between its marks, so its centre is a mean and needn't be a level. Weight in a distant band can pull a mark far out, and the centre too.", "The shares of the highest filled and the lowest empty state are means over any states that are degenerate with them. Those within 0.3 eV can differ, since a flatter band nearby can outweigh that state.", "The rest of the states lies in shells that aren't named, such as most elements' outer s, or in no orbital, as between the atoms. At the lowest empty state it is so large that the named shells are a poor description. Most metals' empty p shells aren't projected on, so their neighbours' counts and shares take in part of that weight.", "These states are calculated without spin–orbit coupling, which would split Se 4p.", "The remaining notes are on the crystal's structure and ground state.", "r²SCAN can choose the wrong magnetic order, or give one to a crystal that really has none."], "caution": "The crystal's structure or ground state is in some doubt; see the notes after the results.", "structure": {"cell": {"a": 7.962, "b": 7.293, "c": 6.824}, "sites": [["Ag", "4b", 0.2431, 0.1775, 0], ["Fe", "2a", 0, 0.3468, 0.4731], ["Ge", "2a", 0, 0.6626, 0.9816], ["Se", "2a", 0, 0.3674, 0.8316], ["Se", "2a", 0, 0.6487, 0.3323], ["Se", "4b", 0.2526, 0.1713, 0.3828]], "relaxed_in": "r²SCAN", "starting_structure": "a calculated one from the Materials Cloud three-dimensional crystals database, as copied in the data set Massive Atomic Diversity"}, "values": {"filled_shells": {"Ag 4d": {"electrons_per_atom": 9.8, "centre_eV": -3.65, "lower_mark_eV": -4.7, "upper_mark_eV": -1.9}, "Fe 3d": {"electrons_per_atom": 6.4, "centre_eV": -3.08, "lower_mark_eV": -4.8, "upper_mark_eV": -0.4}, "Ge 4s": {"electrons_per_atom": 1.3, "centre_eV": -9.94, "lower_mark_eV": -14.5, "upper_mark_eV": -6.0}, "Ge 4p": {"electrons_per_atom": 2.2, "centre_eV": null, "lower_mark_eV": null, "upper_mark_eV": -2.2}, "Se 4p": {"electrons_per_atom": 4.7, "centre_eV": -3.27, "lower_mark_eV": -5.6, "upper_mark_eV": -0.9}}, "shares_within_0.3_eV_of_the_valence_band_top_percent": {"Fe 3d": 72, "Se 4p": 16, "Ag 4d": 3, "Ge 4p": 3, "Ge 4s": 3, "the rest": 4}, "shares_within_0.3_eV_of_the_conduction_band_bottom_percent": {"Fe 3d": 53, "Se 4p": 23, "Ge 4s": 8, "Ge 4p": 3, "Ag 4d": 2, "the rest": 10}, "shares_of_the_highest_filled_state_percent": {"Fe 3d": 78, "Se 4p": 12, "Ge 4p": 4, "Ag 4d": 3, "Ge 4s": 1, "the rest": 4}, "shares_of_the_lowest_empty_state_percent": {"Se 4p": 22, "Fe 3d": 18, "Ge 4s": 15, "Ag 4d": 1, "Ge 4p": 1, "the rest": 43}}, "ground_state": {"method": "r²SCAN", "program": "our DFT code", "energy_above_hull_meV_per_atom": 19, "magnetic_order": "antiferromagnetic"}, "notes_on_the_results": {"notes": ["Part of Ge 4p lies far down, among the s bands, which pull its lower mark down to −13.5 eV, and can pull its centre too, which comes out at −6.03 eV, so neither is given as a value.", "The remaining notes are on the crystal's structure and ground state.", "Without a U, the gap in r²SCAN of a compound with moments on an open d shell can be several times too narrow."]}, "run_times": {"this_property": ["Our DFT code, r²SCAN single point with density of states (32 atoms, 45 k-points, 288-point k-mesh for the density of states, spin-polarised): 9.3 min on 16 vCPUs (AMD EPYC)."]}}